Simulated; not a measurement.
{"formula": "CaGaGe", "space_group": "Imm2", "property": "optical response and colour of a metal", "method": {"name": "r²SCAN", "program": "dft", "known_error": "In our tests on 21 metals, its reflectance near 633 nm missed the measured one by 4 percentage points in the median, but by 19 to 28 in copper, TiN and AuAl₂, and in an earlier test by 38 in VN."}, "notes": ["The spectrum is that of independent particles, without local fields or spin–orbit coupling. The free electrons' damping isn't calculated, but taken as 0.1 eV. The transitions between bands are smeared by 0.1 eV, and their lifetimes, which would smooth peaks and dips, are left out.", "A reflectance is a flat surface's at normal incidence, and the colour is that of its mirror reflection in daylight. They and ε are means over polarisations. The film is free-standing and has that mean ε, and the sunlight is AM1.5G. The sphere is far smaller than the wavelength, and a value for a range is a mean over photon energy. The dip is the lowest clear local minimum from 390 to 750 nm, and its place is only rough.", "The lowest plasmon is taken as the first energy at which ε₁ rises through zero with an ε₂ under 2, or under 5 if that zero is sharp. The strongest peak of energy loss can lie far higher. Over 8 eV ε₁ often grazes zero, so the plasmon can be many eV wide, and another zero could have counted. Its energy hasn't been tested against measurement."], "structure": {"cell": {"a": 4.189, "b": 8.726, "c": 7.287}, "sites": [["Ca", "2a", 0, 0, 0], ["Ca", "2b", 0, 0.5, 0.0293], ["Ga", "4d", 0, 0.2033, 0.3421], ["Ge", "4d", 0, 0.2435, 0.6764]], "relaxed_in": "r²SCAN", "starting_structure": "a calculated one from the Alexandria database"}, "values": {"unscreened_plasma_energy_of_free_electrons_eV": 3.04, "least_unscreened_plasma_energy_over_polarisations_eV": 2.23, "polarisation_of_plasmon_and_onset": "along a", "lowest_plasmon_eV": 13.56, "interband_onset_eV": null, "reflectance_percent": {"450 nm": 47, "550 nm": 42, "633 nm": 44, "650 nm": 44}, "permittivity_at_633_nm": {"ε1": 6.2, "ε2": 14}, "dip_in_reflectance": {"wavelength_nm": 570, "reflectance_percent": 40}, "interband_ε2": {"0.5 eV": 17, "0.75 eV": 16, "1 eV": 20, "1.25 eV": 25, "1.5 eV": 20, "2 eV": 14, "3 eV": 16, "5 eV": 6.7}, "colour_CIELAB": {"L*": 72, "a*": 0, "b*": -5, "C*": 5}, "sunlight_absorbed_by_an_opaque_piece_percent": 51, "daylight_through_a_10_nm_film_percent": 28, "width_of_hyperbolic_range_eV": 0.0, "absorption_of_a_small_sphere_in_water_um2_per_um3": {"400 to 700 nm": 13, "700 to 1350 nm": 5.4}, "mean_interband_ε2_from_800_to_2500_nm": 20}, "ground_state": {"method": "r²SCAN", "program": "dft", "energy_above_hull_meV_per_atom": 43, "magnetic_order": "none"}, "notes_on_the_results": {"notes": ["The free electrons' plasma energy is 3.04 eV (3.5 along a, 2.2 along b and 3.2 along c). The plasmon is given for light polarised along a, where the crystal conducts best. That polarisation's ε₁ first rises through zero at 0.68 eV, but with an ε₂ of 17 that is too damped to count as a plasmon. The lowest zero that is sharp, or has little loss, is the plasmon at 13.56 eV.", "Up to 8 eV, the mean ε₂ of the transitions between bands has local peaks of 25 at 1.2 eV, 22 at 2.6 eV and 18 at 3.3 eV. For light polarised along a, the ε₂ of the transitions between bands is already over 1 at 0.3 eV, the lowest energy that is looked at, so no onset is given. A clear window, in which it stays under 1 just above the plasmon, is looked for only where the plasmon lies under 5 eV.", "At 633 nm, by axis, ε is 12 + 14i along a, 0.20 + 8.2i along b and 6.2 + 21i along c. Depending on the polarisation, it reflects 43% along a, 38% along b and 50% along c, a contrast of 12 points.", "Between 0.5 and 5 eV, a small sphere of it in water absorbs with its most prominent peak at 2.04 eV, where its cross-section for each volume is 12 μm² per μm³ and ε is 0.95 + 7.4i for the polarisation that absorbs most. By 5 eV that cross-section has risen further, to 70. The sphere's plasmon needs ε₁ near −3.5 and a small ε₂.", "From 3.25 eV to 4.22 eV, ε₁ is negative for one polarisation and positive for another, and that is the widest of several such stretches. But to count as hyperbolic it has to be larger in size than ε₂ in both, and no such range is 0.05 eV wide. Within that stretch it comes nearest at 3.64 eV, where ε is −6.9 + 19i along a, 4.3 + 10i along b and −8.3 + 19i along c.", "The remaining notes are on the crystal's structure and ground state.", "The crystal lies 43 meV per atom above another structure of this formula, a measured one (COD 1539877) in space group P6_3/mmc."]}, "run_times": {"this_property": ["r²SCAN single point with independent-particle optics (6 atoms, 540 k-points, 270-point k-mesh for the optics, 87 bands, k·p interpolation between the k-points): 85 s on 4 vCPUs (Intel Xeon)."]}}